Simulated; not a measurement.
{"formula": "Cr2VTe4", "space_group": "C2/m", "property": "relaxed structure and formation energy", "method": {"name": "r²SCAN", "program": "dft", "known_error": "On magnetic metals in our tests, it missed measured formation enthalpies by 0.08 eV per atom and volumes by 2% on average. Its competing phases and elements may have used one too. Put on one zero, their energies agreed within 0.13 meV per atom in nine of ten, but about one magnetic run in fifty ended in another state."}, "notes": ["A learned potential took the relaxation's first steps, and DFT finished it. No distortion of lower symmetry was looked for, except any that an order of spins or orbitals brings, so the crystal may be unstable against one.", "The values with spin–orbit coupling rest on a further run, with no atom moved and the spins started along c. All the others leave it out.", "The hull is built from a list of measured and predicted phases of these elements, in the same method. Most of those were relaxed by a learned potential and then loosely by DFT, which in a few left the potential's cell as it was.", "In our tests the cohesive energies of 22 transition metals missed by 0.4 eV per atom on average, and a compound carries its elements' errors in proportion.", "The states at the Fermi level are averaged over about 0.1 eV.", "A label such as Te1 counts that element's sites, in the structure's order.", "The formation energy is relative to antiferromagnetic bcc Cr, bcc V and trigonal Te.", "r²SCAN can give a metal moments that are too large, or that the real one lacks, and can choose the wrong order."], "values": {"formation_energy_eV_per_atom": -0.513, "energy_above_hull_meV_per_atom": 2, "cohesive_energy_eV_per_atom": 3.47, "band_gap_eV": 0.0, "states_at_fermi_level_per_eV_per_atom": 0.33, "unenhanced_sommerfeld_coefficient_mJ_per_K2_per_mol_of_atoms": 0.77, "density_g_per_cm3": 6.3, "volume_Å3_per_atom": 25.06, "magnetic_order": "ferromagnetic", "kind_of_order_is_decided_in_this_method": true, "net_moment_μB_per_formula_unit": 9.0, "formation_energy_with_spin_orbit_eV_per_atom": -0.505, "band_gap_with_spin_orbit_eV": 0.0, "states_at_fermi_level_with_spin_orbit_per_eV_per_atom": 0.34, "dimensions_of_bonding": 3, "is_polar": false, "nearest_neighbours_Å": {"Cr–Te": 2.71, "V–Te": 2.79}, "neighbours": {"Cr": "6 Te at 2.71 to 2.86 Å [CrTe₆ octahedron, angles 84 to 96°]", "V": "6 Te (2 at 2.79 and 4 at 2.82 Å) [VTe₆ octahedron]", "Te1": "3 Cr (2 at 2.71 and 1 at 2.75 Å) and 1 V at 2.79 Å", "Te2": "3 Cr (1 at 2.80 and 2 at 2.86 Å) and 2 V at 2.82 Å"}, "shortest_distances_of_other_pairs_Å": {"Cr–V": 3.27, "Cr–Cr": 3.85}, "lowest_mixture_of_other_formulas": [{"formula": "Cr3VTe6", "space_group": "R-3", "share_of_atoms": 0.476, "formation_energy_eV_per_atom": -0.502, "structure_is_from": "our own calculations"}, {"formula": "Cr3Te4", "space_group": "C2/m", "share_of_atoms": 0.333, "formation_energy_eV_per_atom": -0.462, "structure_is_from": "the Materials Project"}, {"formula": "VTe", "space_group": "P6_3/mmc", "share_of_atoms": 0.191, "formation_energy_eV_per_atom": -0.635, "structure_is_from": "the Materials Project"}], "energy_above_that_mixture_meV_per_atom": 2}, "structure": {"cell": {"a": 14.278, "b": 4.004, "c": 6.978, "beta": 118.43}, "sites": [["Cr", "4i", 0.2601, 0, 0.2751], ["V", "2a", 0, 0, 0], ["Te", "4i", 0.1244, 0, 0.4524], ["Te", "4i", 0.368, 0, 0.0286]], "relaxed_in": "r²SCAN", "before_relaxation": {"source": "a calculated one from the Materials Project", "space_group": "C2/m", "cell": {"a": 13.982, "b": 4.006, "c": 6.991, "beta": 118.7}, "sites": [["Cr", "4i", 0.2596, 0, 0.2769], ["V", "2a", 0, 0, 0], ["Te", "4i", 0.1204, 0, 0.4513], ["Te", "4i", 0.3687, 0, 0.0294]]}}, "notes_on_the_results": {"notes": ["Through its 6 Te, Cr shares a face with 1 V, edges with 6 Cr, and corners with 6 V. Through its 6 Te, V shares faces with 2 Cr, edges with 2 V, and corners with 12 Cr.", "An estimate puts this formula's other structure higher. It rests on a stored DFT result in the DFT code's r²SCAN+rVV10, shifted by a fit to the scale of the DFT code's r²SCAN. Only the shift depends on a structure that a learned potential relaxed. The nearest is in space group Cm, and is estimated to lie about 30 meV per atom higher.", "The relaxed crystal is itself among the listed phases, one from the Materials Project, and the Materials Project or the COD lists a sample in its space group."]}, "run_times": {"relaxation_and_ground_state": ["r²SCAN single point, 20 runs (spin-polarised): from 12 s (7 atoms, 240 k-points, light settings) to 91 s (14 atoms, 180 k-points, light settings) on 4 vCPUs, summing to 12 min.", "r²SCAN single point (14 atoms, 144 k-points, spin-polarised, light settings): 11 s on 16 vCPUs (AMD EPYC).", "r²SCAN single point (14 atoms, 144 k-points, spin-polarised, light settings): 3 s on one H100 GPU.", "r²SCAN relaxation, 4 runs (spin-polarised): from 37 s (7 atoms, 243 k-points, 6 steps) to 1.7 min (14 atoms, 135 k-points, 5 steps) on 4 vCPUs, summing to 4.0 min.", "r²SCAN single point with band energies, 2 runs (7 atoms, 576 k-points, spin-polarised): 2.1 min (bands at 18 k-points) and 2.9 min (bands at 372 k-points) on 4 vCPUs (Intel Xeon).", "r²SCAN single point with density of states (7 atoms, 135 k-points, 1,080-point k-mesh for the density of states, spin-polarised): 33 s on 4 vCPUs (Intel Xeon Platinum 8488C).", "r²SCAN+SOC single point with density of states (7 atoms, 135 k-points, 1,080-point k-mesh for the density of states): 17 s on one H100 GPU.", "Together these used 89 vCPU-minutes and 20 s of an H100."]}}